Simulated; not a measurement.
{"formula": "PbZrO3", "space_group": "Pbam", "property": "a dopant's or impurity's charge states, levels and formation energy", "of": {"defect": "Ru on Zr's site"}, "series": ["Guests on Zr's site in PbZrO3 (Pbam)", "Ru on Zr's site in different crystals"], "results": {"r²SCAN": {"method": {"name": "r²SCAN supercell at one k-point, searched from several starting structures in PBEsol, corrected for its size, and set against HSE06's band edges, with the energies of the states that are stable or nearly so from a larger supercell of 160 atoms", "program": "VASP 6.6.1 for the supercells and the alignment of the band edges, and our DFT code for the host's permittivities, gap in HSE06 and competing phases, with our own scripts for the search, the relaxations and the size correction", "known_error": "As it's run here, against 33 measured levels of 4d and 5d metals on a site (21 in Si or Ge), this method was 0.18 eV off on average, or 14% of the gap (35% at worst), and mostly too high, where guessing mid-gap is 26% off. Any that it didn't find in the gap (5) count as at its edge. That passed our mark. The tests of the method as it's run here weren't blind: the calculation, and our rules for which values count, were refined after results on those cases had been seen, though nothing was fitted to them. Formation energies were checked only for 8 interstitial 3d metals in Si, and were 0.43 eV (16%) from measured ones on average, and mostly too low.", "formation_energies": "They are VASP's, all lowered by 0.12 eV, which is our DFT code's difference from it on single points at a charge of 0, each with its own elements. That is because VASP's PAW files here are lighter. At a charge of +4 the shifted energy still lies about 0.12 eV above our DFT code's."}, "values": {"host_band_gap_in_HSE06_eV": 3.85, "stable_charges": [4, 3, 2, 1, 0, -1, -2, -4], "further_charges_may_be_stable": true, "transition_levels": [{"charges": "+4/+3", "above_valence_band_eV": 0.38, "below_conduction_band_eV": 3.48}, {"charges": "+3/+2", "above_valence_band_eV": 0.45, "below_conduction_band_eV": 3.41}, {"charges": "+2/+1", "above_valence_band_eV": 0.52, "below_conduction_band_eV": 3.33}, {"charges": "+1/0", "above_valence_band_eV": 1.73, "below_conduction_band_eV": 2.12}, {"charges": "0/-1", "above_valence_band_eV": 2.29, "below_conduction_band_eV": 1.56}, {"charges": "-1/-2", "above_valence_band_eV": 2.74, "below_conduction_band_eV": 1.11}, {"charges": "-2/-4", "above_valence_band_eV": 3.39, "below_conduction_band_eV": 0.46}], "formation_energy_with_fermi_level_at_valence_band_top_eV": {"+4": -2.55, "+3": -2.17, "+2": -1.73, "+1": -1.2, "0": 0.53, "-1": 2.82, "-2": 5.57, "-3": 9.44, "-4": 12.35}, "formation_energy_with_fermi_level_in_mid_gap_eV": 0.53, "growth_for_these_energies": {"favours_the_defect": "most", "chemical_potentials_from_elements_at_0_K_eV": {"Ru": 0.0, "Zr": -7.58}, "in_equilibrium_with": ["the phases into which the crystal would decompose, in its place", "elemental Ru", "solid PbO from the Materials Project", "solid Pb₄Ru₄O₁₃ from the Materials Project", "solid ZrO₂ from the Materials Project"]}, "unpaired_electrons": {"+4": 0, "+3": 1, "+2": 2, "+1": 3, "0": 2, "-1": 1, "-2": 0, "-4": null}, "capture_of_a_carrier": {"charge_before": 1, "captures": "electron", "zero_phonon_line_eV": 2.12, "relaxation_energy_eV": 0.74, "mean_phonon_energy_meV": 71, "huang_rhys_factor": 10.5, "classical_barrier_to_nonradiative_capture_eV": 0.65, "emission_peak_if_radiative_eV": 1.38, "emission_width_at_300_K_eV": 0.57}}, "bader_charges": {"method": "Bader's partition of r²SCAN's density in our DFT code, on VASP's structures and spins, in units of e. They are usually much smaller than formal charges.", "by_the_cell's_charge": {"+4": {"guest": 2.37, "atom_that_it_replaces": 2.67, "nearest_neighbours": [{"element": "O", "count": 6, "mean_charge": -1.02, "in_the_perfect_crystal": -1.35}]}, "+3": {"guest": 2.31, "atom_that_it_replaces": 2.67, "nearest_neighbours": [{"element": "O", "count": 6, "mean_charge": -1.07, "in_the_perfect_crystal": -1.35}]}, "+2": {"guest": 2.22, "atom_that_it_replaces": 2.67, "nearest_neighbours": [{"element": "O", "count": 6, "mean_charge": -1.13, "in_the_perfect_crystal": -1.35}]}, "+1": {"guest": 2.13, "atom_that_it_replaces": 2.67, "nearest_neighbours": [{"element": "O", "count": 6, "mean_charge": -1.18, "in_the_perfect_crystal": -1.35}]}, "0": {"guest": 1.87, "atom_that_it_replaces": 2.67, "nearest_neighbours": [{"element": "O", "count": 6, "mean_charge": -1.22, "in_the_perfect_crystal": -1.35}]}, "−1": {"guest": 1.56, "atom_that_it_replaces": 2.67, "nearest_neighbours": [{"element": "O", "count": 6, "mean_charge": -1.26, "in_the_perfect_crystal": -1.35}]}, "−2": {"guest": 1.19, "atom_that_it_replaces": 2.67, "nearest_neighbours": [{"element": "O", "count": 6, "mean_charge": -1.28, "in_the_perfect_crystal": -1.35}]}, "−4": {"guest": 0.62, "atom_that_it_replaces": 2.67, "nearest_neighbours": [{"element": "O", "count": 4, "mean_charge": -1.28, "in_the_perfect_crystal": -1.35}]}}}, "second_code": {"method": "Our DFT code repeated the stable states in r²SCAN as single points on VASP's structures and spins, with its own PAW files and its own energies of the elements. It then searched each for a lower electronic state, with the spin free and the atoms held. The structures, the band edges, any change in a larger supercell and any hydrogen-like estimate are taken from the first calculation, so those aren't checked.", "levels_above_valence_band": {"(+4/+3)": {"VASP_eV": 0.38, "dft_eV": 0.42, "difference_as_percent_of_the_gap": 1.1}, "(+3/+2)": {"VASP_eV": 0.45, "dft_eV": 0.47, "difference_as_percent_of_the_gap": 0.8}, "(+2/+1)": {"VASP_eV": 0.52, "dft_eV": 0.55, "difference_as_percent_of_the_gap": 0.8}, "(+1/0)": {"VASP_eV": 1.73, "dft_eV": 1.74, "difference_as_percent_of_the_gap": 0.4}, "(0/−1)": {"VASP_eV": 2.29, "dft_eV": 2.32, "difference_as_percent_of_the_gap": 0.5}, "(−1/−2)": {"VASP_eV": 2.74, "dft_eV": 2.78, "difference_as_percent_of_the_gap": 0.9}, "(−2/−4)": {"VASP_eV": 3.39, "dft_eV": 3.36, "difference_as_percent_of_the_gap": -0.9}}, "formation_energy_from_the_elements_in_mid_gap": {"VASP_eV": 8.23, "dft_eV": 8.1, "difference_as_percent": -1.5}, "search_by_charge": {"+4": "It found no state more than 0.05 eV lower.", "+3": "It found no state more than 0.05 eV lower.", "+2": "It found no state more than 0.05 eV lower.", "+1": "It found no state more than 0.05 eV lower.", "0": "It found no state more than 0.05 eV lower.", "−1": "It found no state more than 0.05 eV lower.", "−2": "It found no state more than 0.05 eV lower.", "−4": "It found no state more than 0.05 eV lower."}}, "g0w0": {"method": "Our DFT code ran G₀W₀ from r²SCAN, without spin–orbit coupling, on the host's own cell, with a k-mesh of 3×2×2, and on the defect's closed shells, with the supercell's 80 sites and one k-point. A closed shell's quasiparticle gives the level with the atoms held, and our own code corrects that for the cell's size, taking its charge as a point. VASP's energy of the relaxation that follows is added where an electron leaves, and subtracted where one arrives. A level that takes several electrons at once is the mean of its steps. These levels weren't converged in the cell's size or checked against measurements, and a d or f level can depend strongly on the functional from which G₀W₀ starts.", "host's_gap_eV": 4.21, "levels": {"(+4/+3)": {"r²SCAN's_level_as_percent_of_HSE06's_gap": 10, "doubt": "Our DFT code warned of this quasiparticle, or it mixes several of r²SCAN's orbitals.", "G₀W₀'s_level_above_its_valence_band_eV": 0.49, "as_percent_of_its_gap": 12, "steps": [{"from_charge": 4, "to_charge": 3, "G₀W₀'s_level_with_the_atoms_held_eV": 0.92, "r²SCAN's_relaxation_energy_eV": 0.42, "change_in_a_larger_supercell_eV": -0.01}]}, "(−1/−2)": {"r²SCAN's_level_as_percent_of_HSE06's_gap": 71, "G₀W₀'s_level_above_its_valence_band_eV": 3.05, "as_percent_of_its_gap": 72, "steps": [{"from_charge": -2, "to_charge": -1, "G₀W₀'s_level_with_the_atoms_held_eV": 2.3, "r²SCAN's_relaxation_energy_eV": 0.75, "change_in_a_larger_supercell_eV": -0.01}]}}}}, "HSE06": {"method": {"name": "HSE06 supercell at one k-point, with the atoms relaxed from where r²SCAN left them after a search in PBEsol, and corrected for its size, with r²SCAN's changes of energy in a larger supercell of 160 atoms", "program": "Our DFT code, after the semilocal runs in VASP 6.6.1, with our own scripts for the search, the relaxations and the size correction", "known_error": "As it's run here, against 33 measured levels of 4d and 5d metals on a site (21 in Si or Ge), this method was 0.12 eV off on average, or 10% of the gap (32% at worst), and mostly too high, where guessing mid-gap is 26% off. Any that it didn't find in the gap (6) count as at its edge. That passed our mark. The tests of the method as it's run here weren't blind: the calculation, and our rules for which values count, were refined after results on those cases had been seen, though nothing was fitted to them."}, "values": {"host_band_gap_eV": 3.93, "stable_charges": [3, 2, 1, 0, -1, -2, -4], "further_charges_may_be_stable": true, "transition_levels": [{"charges": "+3/+2", "above_valence_band_eV": 0.05, "below_conduction_band_eV": 3.87}, {"charges": "+2/+1", "above_valence_band_eV": 0.28, "below_conduction_band_eV": 3.64}, {"charges": "+1/0", "above_valence_band_eV": 1.41, "below_conduction_band_eV": 2.52}, {"charges": "0/-1", "above_valence_band_eV": 2.12, "below_conduction_band_eV": 1.81}, {"charges": "-1/-2", "above_valence_band_eV": 2.66, "below_conduction_band_eV": 1.26}, {"charges": "-2/-4", "above_valence_band_eV": 3.38, "below_conduction_band_eV": 0.54}], "capture_of_a_carrier": {"charge_before": -1, "captures": "hole", "zero_phonon_line_eV": 2.12, "relaxation_energy_eV": 0.83, "mean_phonon_energy_meV": 70, "huang_rhys_factor": 11.8, "classical_barrier_to_nonradiative_capture_eV": 0.49, "emission_peak_if_radiative_eV": 1.28, "emission_width_at_300_K_eV": 0.61}}}, "DD-RSH-CAM": {"method": {"name": "DD-RSH-CAM supercell at one k-point, with the atoms relaxed from where r²SCAN left them after a search in PBEsol, and corrected for its size, with r²SCAN's changes of energy in a larger supercell of 160 atoms", "program": "Our DFT code, after the semilocal runs in VASP 6.6.1, with our own scripts for the search, the relaxations and the size correction", "known_error": "As it's run here, against 31 measured levels of 4d and 5d metals on a site (21 in Si or Ge), this method was 0.17 eV off on average, or 13% of the gap (32% at worst), and mostly too high, where guessing mid-gap is 25% off. Any that it didn't find in the gap (6) count as at its edge. That passed our mark. It gave no value for 2 more. The tests of the method as it's run here weren't blind: the calculation, and our rules for which values count, were refined after results on those cases had been seen, though nothing was fitted to them."}, "values": {"stable_charges": null, "transition_levels": null}}}, "agreement": "The functionals r²SCAN and HSE06 agree that this defect can turn positive (a donor level) or negative (an acceptor level), but not on its charges: in r²SCAN it is stable at a charge of +4, +3, +2, +1, 0, −1, −2 and −4; in HSE06 at +3, +2, +1, 0, −1, −2 and −4. A level counts here however deep it is, and needn't dope the crystal. Further charges may be stable in each. The defect has no settled list of charges in DD-RSH-CAM. Of the levels that can be compared, (+3/+2) differs most: r²SCAN and HSE06 put it 12% and 1% of the way up their gaps, and differ by 11% of the gap. Levels that aren't settled in DD-RSH-CAM are left out of this comparison, and may differ more. These results aren't independent: the hybrids start from r²SCAN's structures and spins, or from each other's, and try no other charge, and r²SCAN takes HSE06's band edges.", "formation_energy_from_the_elements_in_mid_gap": {"about": "The guest comes from its element at 0 K, and any atom that it replaces returns to its own, so no compound limits their chemical potentials. The Fermi level is in the middle of HSE06's gap, and each method has its own lowest charge there. The elements have r²SCAN's structures and magnetic orders in each method, but for weak moments and moves worth under 0.05 eV, and any change that r²SCAN found in a larger supercell is added in each. Unless it's noted otherwise, the r²SCAN and rev-vdW-DF2 values are VASP's, shifted by our DFT code's difference from it on single points in r²SCAN. The HSE06 value comes from the same code and supercells as its levels, with no dispersion forces. The rev-vdW-DF2 value comes from single points in VASP on r²SCAN's structures and spins, at each charge within 0.5 eV of the lowest in r²SCAN. HSE06's and rev-vdW-DF2's formation energies haven't been checked against measurements. HSE06's value rests on elemental Ru and Zr, and a hybrid is poorly suited to a metal with partly filled d bands.", "r²SCAN": {"program": "VASP, shifted towards our DFT code", "charge": 0, "energy_eV": 8.1}, "HSE06": {"program": "our DFT code", "charge": 0, "energy_eV": 7.94, "by_charge_with_fermi_level_at_valence_band_top_eV": {"+3": 6.2, "+2": 6.25, "+1": 6.53, "0": 7.94, "−1": 10.06, "−2": 12.72, "−4": 19.48}}, "rev-vdW-DF2": {"program": "VASP, shifted towards our DFT code", "charge": 0, "energy_eV": 8.05}, "agreement": {"on_the_sign": "they agree", "spread_eV": 0.16, "spread_as_percent_of_the_mean_size": 2}}, "explaining_quantities": {"about": "These are for the first supercell, and the charges that came out stable, except those whose energy is only an estimate. Each functional relaxes from the last one's structure, and stops once it's predicted to gain under 8 meV more (16 in r²SCAN, after its first step), so distances may be a few hundredths of an Å off its own minimum, or still the last one's. One k-point can split bonds that should be equal, by as much as 6% for a soft centre in a narrow gap, and so a splitting of that size doesn't show a real distortion. A guest's move off its site may be false too. Orbitals are Kohn–Sham ones at the supercell's one k-point, which misses the band edges, and count from that functional's own valence-band top with no correction for the cell's charge, so they aren't transition levels. The nearest atoms needn't all be bonded.", "host_band_edges_on_r²SCAN's_structure_with_the_mean_potentials_aligned": {"r²SCAN": {"valence_band_top_eV": 0.0, "conduction_band_bottom_eV": 3.27}, "HSE06": {"valence_band_top_eV": -0.44, "conduction_band_bottom_eV": 3.41}}, "host_static_permittivity_in_r²SCAN_principal_values": [45.6, 101.4, 156.6], "r²SCAN": {"moments_and_shares": "within VASP's atomic spheres", "nearest_atoms_of_the_replaced_atom_Å": {"O": [2.05, 2.06, 2.1, 2.11, 2.16, 2.21]}, "by_charge": {"+4": {"nearest_atoms_Å": {"O": [1.84, 1.87, 1.9, 1.91, 1.93, 1.96]}, "guest_off_its_site_Å": 0.09, "largest_move_of_a_host_atom_Å": 0.33, "the_cell's_moment_μB": 0, "highest_filled_orbital": {"eV": -0.24, "percent_on_the_guest": 2}, "lowest_empty_orbital": {"eV": 0.25, "percent_on_the_guest": 44}}, "+3": {"nearest_atoms_Å": {"O": [1.82, 1.89, 1.91, 1.93, 1.97, 2.01]}, "guest_off_its_site_Å": 0.09, "largest_move_of_a_host_atom_Å": 0.32, "the_cell's_moment_μB": 1, "moment_on_the_guest_μB": 0.76, "highest_filled_orbital": {"eV": -0.07, "percent_on_the_guest": 28}, "lowest_empty_orbital": {"eV": 0.27, "percent_on_the_guest": 41}}, "+2": {"nearest_atoms_Å": {"O": [1.87, 1.92, 1.94, 1.96, 2.0, 2.02]}, "guest_off_its_site_Å": 0.07, "largest_move_of_a_host_atom_Å": 0.26, "the_cell's_moment_μB": 2, "moment_on_the_guest_μB": 1.43, "highest_filled_orbital": {"eV": 0.02, "percent_on_the_guest": 35}, "lowest_empty_orbital": {"eV": 0.26, "percent_on_the_guest": 41}}, "+1": {"nearest_atoms_Å": {"O": [1.93, 1.96, 1.97, 1.99, 2.0, 2.04]}, "guest_off_its_site_Å": 0.06, "largest_move_of_a_host_atom_Å": 0.17, "the_cell's_moment_μB": 3, "moment_on_the_guest_μB": 2.02, "highest_filled_orbital": {"eV": 0.04, "percent_on_the_guest": 33}, "lowest_empty_orbital": {"eV": 1.53, "percent_on_the_guest": 70}}, "0": {"nearest_atoms_Å": {"O": [1.94, 1.99, 2.05, 2.05, 2.06, 2.09]}, "guest_off_its_site_Å": 0.06, "largest_move_of_a_host_atom_Å": 0.15, "the_cell's_moment_μB": 2, "moment_on_the_guest_μB": 1.5, "highest_filled_orbital": {"eV": 1.23, "percent_on_the_guest": 72}, "lowest_empty_orbital": {"eV": 1.98, "percent_on_the_guest": 75}}, "-1": {"nearest_atoms_Å": {"O": [2.05, 2.06, 2.07, 2.07, 2.11, 2.13]}, "guest_off_its_site_Å": 0.07, "largest_move_of_a_host_atom_Å": 0.2, "the_cell's_moment_μB": 1, "moment_on_the_guest_μB": 0.84, "highest_filled_orbital": {"eV": 1.72, "percent_on_the_guest": 78}, "lowest_empty_orbital": {"eV": 2.44, "percent_on_the_guest": 81}}, "-2": {"nearest_atoms_Å": {"O": [2.12, 2.12, 2.13, 2.13, 2.14, 2.15]}, "guest_off_its_site_Å": 0.07, "largest_move_of_a_host_atom_Å": 0.41, "the_cell's_moment_μB": 0, "highest_filled_orbital": {"eV": 2.08, "percent_on_the_guest": 82}, "lowest_empty_orbital": {"eV": 3.81, "percent_on_the_guest": 3}}, "-4": {"is_settled": false, "nearest_atoms_Å": {"O": [2.0, 2.05, 2.39, 2.42], "Pb": [2.72, 2.84]}, "guest_off_its_site_Å": 0.95, "largest_move_of_a_host_atom_Å": 0.95, "the_cell's_moment_μB": 2, "moment_on_the_guest_μB": 1.71, "highest_filled_orbital": {"eV": 2.02, "percent_on_the_guest": 76}, "lowest_empty_orbital": {"eV": 2.98, "percent_on_the_guest": 74}}}}, "HSE06": {"moments_and_shares": "Hirshfeld's and Voronoi's, in our DFT code", "nearest_atoms_of_the_replaced_atom_Å": {"O": [2.03, 2.05, 2.09, 2.11, 2.16, 2.22]}, "by_charge": {"+3": {"nearest_atoms_Å": {"O": [1.74, 1.8, 1.83, 1.84, 2.04, 2.12]}, "guest_off_its_site_Å": 0.12, "largest_move_of_a_host_atom_Å": 0.44, "the_cell's_moment_μB": 1, "moment_on_the_guest_μB": 0.59, "highest_filled_orbital": {"eV": -0.31, "percent_on_the_guest": 3}, "lowest_empty_orbital": {"eV": 1.03, "percent_on_the_guest": 41}}, "+2": {"nearest_atoms_Å": {"O": [1.79, 1.8, 1.88, 1.96, 2.0, 2.16]}, "guest_off_its_site_Å": 0.1, "largest_move_of_a_host_atom_Å": 0.36, "the_cell's_moment_μB": 2, "moment_on_the_guest_μB": 1.26, "highest_filled_orbital": {"eV": -0.26, "percent_on_the_guest": 12}, "lowest_empty_orbital": {"eV": 1.34, "percent_on_the_guest": 42}}, "+1": {"nearest_atoms_Å": {"O": [1.91, 1.95, 1.95, 1.99, 1.99, 2.05]}, "guest_off_its_site_Å": 0.07, "largest_move_of_a_host_atom_Å": 0.19, "the_cell's_moment_μB": 3, "moment_on_the_guest_μB": 2.0, "highest_filled_orbital": {"eV": -0.22, "percent_on_the_guest": 11}, "lowest_empty_orbital": {"eV": 2.31, "percent_on_the_guest": 58}}, "0": {"nearest_atoms_Å": {"O": [1.92, 1.98, 2.03, 2.04, 2.05, 2.07]}, "guest_off_its_site_Å": 0.09, "largest_move_of_a_host_atom_Å": 0.17, "the_cell's_moment_μB": 2, "moment_on_the_guest_μB": 1.47, "highest_filled_orbital": {"eV": 0.68, "percent_on_the_guest": 54}, "lowest_empty_orbital": {"eV": 3.0, "percent_on_the_guest": 62}}, "-1": {"nearest_atoms_Å": {"O": [2.05, 2.05, 2.06, 2.07, 2.1, 2.13]}, "guest_off_its_site_Å": 0.09, "largest_move_of_a_host_atom_Å": 0.21, "the_cell's_moment_μB": 1, "moment_on_the_guest_μB": 0.82, "highest_filled_orbital": {"eV": 1.24, "percent_on_the_guest": 62}, "lowest_empty_orbital": {"eV": 3.56, "percent_on_the_guest": 66}}, "-2": {"nearest_atoms_Å": {"O": [2.12, 2.13, 2.13, 2.13, 2.15, 2.15]}, "guest_off_its_site_Å": 0.09, "largest_move_of_a_host_atom_Å": 0.44, "the_cell's_moment_μB": 0, "highest_filled_orbital": {"eV": 1.75, "percent_on_the_guest": 70}, "lowest_empty_orbital": {"eV": 4.47, "percent_on_the_guest": 1}}, "-4": {"nearest_atoms_Å": {"O": [1.93, 1.98, 2.46, 2.69], "Pb": [2.74, 2.76]}, "guest_off_its_site_Å": 1.08, "largest_move_of_a_host_atom_Å": 0.8, "the_cell's_moment_μB": 2, "moment_on_the_guest_μB": 1.78, "highest_filled_orbital": {"eV": 2.01, "percent_on_the_guest": 34}, "lowest_empty_orbital": {"eV": 3.99, "percent_on_the_guest": 47}}}}}, "structure": {"host": {"relaxed_in": "r²SCAN", "relaxed_by": "our DFT code", "cell": {"a": 5.916, "b": 11.826, "c": 8.22}, "sites": [["Pb", "4g", 0.2027, 0.1301, 0], ["Pb", "4h", 0.1936, 0.1242, 0.5], ["Zr", "8i", 0.2397, 0.3762, 0.2504], ["O", "4e", 0, 0, 0.2963], ["O", "4f", 0, 0.5, 0.2687], ["O", "4g", 0.1987, 0.9032, 0], ["O", "4h", 0.2235, 0.8446, 0.5], ["O", "8i", 0.0328, 0.2382, 0.2205]], "starting_structure": "a measured one from the Crystallography Open Database"}, "defect_in_r²SCAN": {"supercell_vectors_Å": [[-5.916, 0.0, 8.22], [5.916, 0.0, 8.22], [0.0, 11.826, 0.0]], "the_16_nearest_atoms_from_the_guest_by_charge_Å": {"+4": [["O", -1.21, -1.35, -0.34], ["O", -0.04, -0.34, 1.84], ["O", -1.37, 1.31, 0.11], ["O", 1.3, 1.35, 0.32], ["O", 0.21, 0.35, -1.88], ["O", 1.47, -1.28, -0.2], ["Pb", 2.71, -0.02, -2.07], ["Pb", 2.71, -0.02, 2.23], ["Pb", 0.28, 2.98, 2.0], ["Pb", -0.3, -2.97, -2.04], ["Pb", 0.24, 3.0, -2.06], ["Pb", -0.37, -3.03, 2.12], ["Pb", -3.19, -0.09, -2.01], ["Pb", -3.27, -0.07, 1.94], ["O", 2.59, 2.51, -2.04], ["O", 1.33, 1.49, 3.63]], "+3": [["O", -1.17, -1.37, -0.28], ["O", 1.29, 1.35, 0.26], ["O", 0.02, -0.32, 1.89], ["O", -1.4, 1.33, 0.11], ["O", 0.2, 0.29, -1.93], ["O", 1.52, -1.31, -0.19], ["Pb", 2.69, -0.06, -2.06], ["Pb", 2.66, -0.08, 2.17], ["Pb", 0.29, 2.95, 2.06], ["Pb", -0.29, -2.99, -2.05], ["Pb", 0.24, 2.99, -2.07], ["Pb", -0.37, -3.03, 2.11], ["Pb", -3.21, -0.11, -2.02], ["Pb", -3.28, -0.08, 2.0], ["Zr", -2.92, 2.89, -0.02], ["Zr", -0.09, 0.0, 4.12]], "+2": [["O", -1.2, -1.41, -0.28], ["O", -1.38, 1.33, 0.09], ["O", 1.35, 1.36, 0.3], ["O", 0.04, -0.32, 1.94], ["O", 0.24, 0.27, -1.97], ["O", 1.53, -1.31, -0.17], ["Pb", 2.68, -0.04, -2.05], ["Pb", 2.62, -0.06, 2.14], ["Pb", -0.28, -2.92, -2.04], ["Pb", 0.31, 2.92, 2.07], ["Pb", 0.26, 2.98, -2.07], ["Pb", -0.34, -3.01, 2.1], ["Pb", -3.19, -0.12, -2.03], ["Pb", -3.27, -0.1, 2.0], ["Zr", -2.9, 2.89, -0.02], ["Zr", -0.07, -0.01, 4.11]], "+1": [["O", -1.23, -1.47, -0.24], ["O", 0.05, -0.28, 1.94], ["O", -1.41, 1.37, 0.1], ["O", 0.23, 0.26, -1.96], ["O", 1.38, 1.41, 0.28], ["O", 1.56, -1.31, -0.16], ["Pb", 2.64, -0.03, 2.09], ["Pb", 2.68, -0.03, -2.04], ["Pb", -0.26, -2.84, -2.03], ["Pb", 0.3, 2.89, 2.03], ["Pb", -0.34, -2.96, 2.06], ["Pb", 0.27, 2.99, -2.04], ["Pb", -3.18, -0.08, -2.04], ["Pb", -3.25, -0.04, 2.0], ["Zr", -2.87, 2.89, -0.02], ["Zr", -0.06, 0.01, 4.11]], "0": [["O", -1.23, -1.48, -0.22], ["O", 1.37, 1.42, 0.28], ["O", 0.05, -0.27, 2.03], ["O", -1.45, 1.45, 0.12], ["O", 0.23, 0.28, -2.03], ["O", 1.58, -1.35, -0.15], ["Pb", 2.57, -0.04, 2.07], ["Pb", 2.63, -0.03, -2.03], ["Pb", -0.26, -2.8, -2.03], ["Pb", 0.26, 2.85, 2.02], ["Pb", -0.34, -2.89, 2.03], ["Pb", 0.24, 2.95, -2.01], ["Pb", -3.19, -0.04, -2.02], ["Pb", -3.24, 0.01, 2.01], ["Zr", -2.86, 2.89, 0.0], ["Zr", -0.08, 0.03, 4.11]], "-1": [["O", 0.05, -0.26, 2.04], ["O", -1.31, -1.57, -0.2], ["O", 1.42, 1.47, 0.29], ["O", 0.21, 0.27, -2.04], ["O", -1.48, 1.49, 0.13], ["O", 1.6, -1.4, -0.16], ["Pb", 2.55, -0.04, 2.02], ["Pb", 2.59, -0.03, -1.98], ["Pb", -0.26, -2.75, -1.97], ["Pb", 0.23, 2.79, 1.96], ["Pb", -0.35, -2.84, 1.98], ["Pb", 0.24, 2.95, -1.99], ["Pb", -3.17, -0.03, -2.0], ["Pb", -3.22, 0.02, 1.98], ["Zr", -2.87, 2.9, 0.0], ["Zr", -0.07, 0.03, 4.12]], "-2": [["O", 0.0, -0.27, 2.1], ["O", -1.47, 1.52, 0.11], ["O", 0.18, 0.22, -2.11], ["O", 1.37, 1.62, 0.23], ["O", -1.31, -1.68, -0.15], ["O", 1.58, -1.45, -0.17], ["Pb", 2.44, -0.04, 1.92], ["Pb", 2.55, -0.07, -1.99], ["Pb", 0.19, 2.76, -1.74], ["Pb", -0.35, -2.75, 1.82], ["Pb", -0.26, -2.71, -2.0], ["Pb", 0.19, 2.79, 2.03], ["Pb", -3.21, 0.03, 1.97], ["Pb", -3.2, -0.02, -2.01], ["Zr", -2.89, 2.91, 0.01], ["Zr", -0.09, 0.01, 4.13]], "-4, not settled": [["O", -0.06, 2.0, -0.13], ["O", -0.27, -2.03, -0.15], ["O", 1.16, 0.18, -2.08], ["O", 0.99, -0.59, 2.12], ["Pb", -1.99, -0.21, 1.84], ["Pb", -2.02, -0.18, -1.99], ["O", 2.65, 1.2, 0.34], ["O", 2.61, -1.82, -0.01], ["Zr", -1.95, 2.73, -0.01], ["Pb", 1.23, 2.58, 1.8], ["Pb", 0.87, -2.9, 1.72], ["Pb", 1.16, 2.61, -2.11], ["O", -3.29, -1.62, -0.1], ["O", -3.46, 1.23, 0.43], ["Pb", 3.35, -0.24, -1.63], ["Pb", 0.76, -3.05, -2.08]]}}}, "notes": {"on all the methods": ["The perfect crystal gains by a distortion that a defect or a carrier set off in another calculation, so it is probably unstable at 0 K. These numbers count from the undistorted form, and a state whose cell has taken up that distortion comes out too low.", "Charges from +4 to −4 were calculated, in a supercell of 80 atoms whose images lie 10.1 Å apart. There, at one mean-value k-point, away from Γ, VASP relaxed 162 defect structures with PBEsol, and then, with r²SCAN, the best at each charge that the defect held. A relaxation stops, often at its first step in the second functional, once it is predicted to gain under 4 meV more in the first or 8 meV in the second (16 after its first step), and that gain is counted. One that runs out of steps may have up to 50 meV left. The size correction (after Kumagai and Oba) uses a static permittivity of 46 to 157 by axis. Of the structures in PBEsol, 52 began from random distortions, at charges of +4, +3, +2, +1, 0, −1, −2, −3 and −4, and one of these came to no usable end. Where PBEsol left other forms near the best there, the lowest few were relaxed in r²SCAN too. Last, three in PBEsol began from the best structure of a nearby charge. That stage, with its finds carried to nearby charges, lowered the first supercell's own state by 0.10 eV at −3 and 0.37 eV at −4. Since the first supercell's size can decide between close structures, one more of them, at a charge of −4, was relaxed in r²SCAN in a larger one too. No clearly lower state came of that.", "Every value leaves out spin–orbit coupling, which in r²SCAN narrows the host's gap by 0.29 eV (9%).", "The host was relaxed with its symmetry kept. On a coarser k-mesh that both codes took, VASP's gap with the supercell's PAW files differs from our DFT code's in HSE06 by +0.016 eV (+0.4%), and in DD-RSH-CAM by +0.048 eV (+1.1%). The conduction-band bottom is set by our DFT code's gap, so depths below it from VASP's cells would change by as much against VASP's own.", "DD-RSH-CAM's share of exact exchange comes from the electronic permittivity in r²SCAN, and wasn't made self-consistent. Fitted to the screening in the random-phase approximation on r²SCAN's bands, its inverse range is 1.36 Å⁻¹.", "The search can still miss a lower structure. In 91 settled defects of a random sample, twelve further random starting structures at each charge that they held lowered the least energy at some Fermi level by over 0.1 eV in 11, in r²SCAN's first supercell. The median of those falls was 0.4 eV (17% of the gap), and the largest 1.9 eV. Counting unstable charges too, 27 of 424 states fell by over 0.1 eV. This record's values include no such further random structures.", "At a charge of −3 and −4, the stage with random starts replaced the search's earlier state, for a gain of under 0.5 eV. That earlier state may not have gone on to any larger supercell or hybrid, where it could be the lower. ", "To scale any error here, 0.1 eV is 2.6% of this crystal's gap in HSE06. The tests and other runs of ours that the methods' notes cite mostly used earlier builds of the programs."], "on r²SCAN": ["Aligned by the mean electrostatic potential, HSE06's valence-band top lies 0.45 eV below r²SCAN's, and its conduction-band bottom 0.14 eV above r²SCAN's, whose gap is 3.27 eV with the supercell's settings. Unless it is said below, a deep level stays put while those edges move, so its depth changes by that edge's shift.", "With r²SCAN, VASP also relaxed the states that are stable or nearly so in a larger supercell, of 160 atoms whose images lie 14.4 Å apart, and corrected them likewise. That changed their energies by +0.13 eV at +4, +0.12 eV at +3, +0.05 eV at +2, +0.05 eV at +1, +0.02 eV at 0, +0.03 eV at −1, +0.02 eV at −2, −0.02 eV at −3 and −0.21 eV at −4. The results include those changes, while the structures and the relaxation that follows a capture are the first cell's. Any other charge takes the change of the nearest one that was repeated. Counting from the valence-band top, the first cell alone gave (+4/+3) at 0.39 eV; (+3/+2) at 0.52 eV; (+2/+1) at 0.52 eV; (+1/0) at 1.77 eV; (0/−1) at 2.28 eV; (−1/−2) at 2.75 eV; (−2/−4) at 3.51 eV. A still larger cell might move (−2/−4) by up to as much again, either way.", "The level (−2/−4) takes more than one electron at once (negative U), and there the charge −3 lies 0.49 eV higher.", "At a charge of −2, it has 6 O at 2.12 to 2.15 Å, where Zr had 6 O at 2.04 to 2.21 Å. At a charge of −1, with one unpaired electron and 83% of the atoms' spin on one Ru, it has 6 O at 2.05 to 2.13 Å, where Zr had 6 O at 2.04 to 2.21 Å. At a charge of 0, with two unpaired electrons and 79% of the atoms' spin on one Ru, it has 6 O at 1.94 to 2.09 Å, where Zr had 6 O at 2.04 to 2.21 Å. At a charge of −4, with two unpaired electrons and 87% of the atoms' spin on one Ru, it has 4 O at 2.00 to 2.42 Å, where Zr had 6 O at 2.04 to 2.21 Å (of which 2 O are now 2.93 to 3.19 Å away), and lies 0.9 Å off the site, and one O atom has moved 0.9 Å off its site. At a charge of +1, with three unpaired electrons and 72% of the atoms' spin on one Ru, it has 6 O at 1.93 to 2.04 Å, where Zr had 6 O at 2.04 to 2.21 Å.", "These energies put the crystal 34 meV per atom above its competing phases of other formulas, so it is taken as level with them, which narrows the chemical potentials' range or fixes them.", "At a charge of +1 the defect can capture an electron from the conduction-band bottom, which frees 2.12 eV. The atoms then move, by 2.4 amu^½ Å in mass-weighted distance, and give 0.74 eV to phonons, so the emission peaks at 1.38 eV. Of that relaxation, 0.29 eV is the correction for the cell's size, mostly for the ions' polarisation beyond it. The motion and its forces are only those within the cell. By the forces that set off that motion, the phonons' mean energy is 71 meV, and so the Huang–Rhys factor is 10. That makes the band 0.54 eV wide at half its height in the cold, and 0.57 eV at 300 K. The two states' parabolas cross 0.65 eV up, which is the classical barrier to capture without light. Any error in HSE06's gap passes into these energies. Stiff modes rule the phonons' mean energy, so the Huang–Rhys factor is a lower bound. This isn't the light of a transition within Ru's own d or f shells, which wasn't calculated. In our tests of an earlier version of this method in GaN, emission peaks were 0.15 to 0.9 eV too low, or 4 to 26% of its gap.", "Where Ru has a partly filled d or f shell, its levels are less sure, since r²SCAN misplaces such a shell. The spin isn't settled, since in the first supercell, with no unpaired electrons the charge of −4 lies only about 0.04 eV higher than with two. The search stops at a charge of −4, though the defect may have room for more electrons. So a level may be missing, and the formation energy too high where the Fermi level is high.", "O₂ is taken as no richer than at 1000 K and 1 bar, and all else is at 0 K. With the Fermi level less than 1.20 eV above the valence-band top, or less than 1.07 eV below the conduction-band bottom, its energy is below zero, so it would form until it had pushed the Fermi level back.", "The level (+4/+3) lies inside r²SCAN's own valence band, and would leave the gap if it moved with that edge to HSE06's. The level (+3/+2) lies inside r²SCAN's own valence band, and would leave the gap if it moved with that edge to HSE06's. By this method, the last hole at a charge of +4 is bound hardly more deeply, if at all, than one that traps itself in the perfect crystal, which gains perhaps 0.29 eV with its self-interaction avoided. So it may belong or pass to the host, and that charge may not be stable. The charges +3 and +2 are stable by 0.04 eV at most, which is within this method's error, so they may not all be stable. Its structure at a charge of +4, +3 and +2 isn't described here, and may differ by bonds that are broken or made. In such a compound of Pb, HSE06's gap may be too wide as well as too narrow, and the levels' depths err with it. The edges' error also passes into the formation energies of charged states, and of those with a shallow or localised carrier.", "The chemical potentials rest on energies at 0 K in r²SCAN, by our DFT code, of the elements, the host and any competing phases, each relaxed within its symmetry and searched for lower magnetic states in small cells. Those phases were picked from lists of known and predicted crystals by earlier calculations and learned potentials' estimates, so one may have been missed. Unmeasured cells that seem to be only the host with a little of the guest weren't counted.", "The potentials depend on a compound of which our lists have no measured structure. If it isn't really so stable, the defect would usually cost less.", "Only the nearest neighbours are listed, so longer bonds may be left out."], "on HSE06": ["Our DFT code then relaxed the perfect cell and eleven of the defect's structures in HSE06, on the same lattice. The perfect cell's atoms moved by up to 0.05 Å, which gained 0.08 eV, and the defect's structures were given the same moves beforehand. The valence-band top and the gap of 3.92 eV are HSE06's by our DFT code for the crystal's own cell, whose atoms were relaxed likewise, but on a k-mesh and with its symmetry kept. That widened the gap by 0.07 eV.", "At each structure's end our DFT code searched for a lower electronic state, with the net spin free. The atoms were held in that search, so it can miss a state that is lower only once they have moved. For the states that count it found none more than 0.03 eV lower.", "With r²SCAN, VASP also relaxed the states that are stable or nearly so in a larger supercell, of 160 atoms whose images lie 14.4 Å apart, and corrected them likewise. That changed their energies by +0.13 eV at +4, +0.12 eV at +3, +0.05 eV at +2, +0.05 eV at +1, +0.02 eV at 0, +0.03 eV at −1, +0.02 eV at −2, −0.02 eV at −3 and −0.21 eV at −4. HSE06 wasn't run in that cell, and its energies at those charges are given the same changes. A still larger cell might move a level by up to as much again, either way. Any other charge takes the change of the nearest one that was repeated.", "As the Fermi level rises through the gap, the defect's charge goes from +3 to +2, then +1, then 0, then −1, then −2, then −4. (+3/+2) lies 0.05 eV above the valence-band top and 3.87 eV below the conduction-band bottom. (+2/+1) lies 0.28 eV above the valence-band top and 3.64 eV below the conduction-band bottom. (+1/0) lies 1.41 eV above the valence-band top and 2.52 eV below the conduction-band bottom. (0/−1) lies 2.12 eV above the valence-band top and 1.81 eV below the conduction-band bottom. (−1/−2) lies 2.66 eV above the valence-band top and 1.26 eV below the conduction-band bottom. (−2/−4) lies 3.38 eV above the valence-band top and 0.54 eV below the conduction-band bottom. It takes more than one electron at once (negative U), and there the charge −3 lies 0.55 eV higher.", "Counting from the valence-band top, the study from r²SCAN's energies, in HSE06's gap of 3.85 eV on r²SCAN's structure, has (+4/+3) at 0.38 eV; (+3/+2) at 0.45 eV; (+2/+1) at 0.52 eV; (+1/0) at 1.73 eV; (0/−1) at 2.30 eV; (−1/−2) at 2.74 eV; (−2/−4) at 3.39 eV.", "At a charge of −2, it has 6 O at 2.12 to 2.15 Å, where Zr had 6 O at 2.03 to 2.23 Å. At a charge of −1, with one unpaired electron and 81% of the atoms' spin on one Ru, it has 6 O at 2.05 to 2.13 Å, where Zr had 6 O at 2.03 to 2.23 Å. At a charge of 0, with two unpaired electrons and 74% of the atoms' spin on one Ru, it has 6 O at 1.92 to 2.07 Å, where Zr had 6 O at 2.03 to 2.23 Å. At a charge of −4, with two unpaired electrons and 80% of the atoms' spin on one Ru, it has 2 O at 1.93 to 1.98 Å, where Zr had 6 O at 2.03 to 2.23 Å (of which 4 O are now 2.46 to 3.34 Å away), and lies 1.1 Å off the site, and one O atom has moved 0.8 Å off its site. At a charge of +1, with three unpaired electrons and 67% of the atoms' spin on one Ru, it has 6 O at 1.91 to 2.05 Å, where Zr had 6 O at 2.03 to 2.23 Å.", "The defect's own relaxation in HSE06 gained 0.12 eV at +4, 0.19 eV at +3, 0.14 eV at +2, 0.03 eV at +1, 0.03 eV at 0, 0.03 eV at −1, 0.05 eV at −2, 0.09 eV at −3 and 0.15 eV at −4.", "At a charge of −1 the defect can capture a hole from the valence-band top, which frees 2.12 eV. The atoms then move, by 2.7 amu^½ Å in mass-weighted distance, and give 0.83 eV to phonons, so the emission peaks at 1.28 eV. Of that relaxation, 0.31 eV is the correction for the cell's size, mostly for the ions' polarisation beyond it. The motion and its forces are only those within the cell. By the forces that set off that motion, the phonons' mean energy is 70 meV, and so the Huang–Rhys factor is 12. That makes the band 0.57 eV wide at half its height in the cold, and 0.61 eV at 300 K. The two states' parabolas cross 0.49 eV up, which is the classical barrier to capture without light. Any error in HSE06's gap passes into these energies. Stiff modes rule the phonons' mean energy, so the Huang–Rhys factor is a lower bound. This isn't the light of a transition within Ru's own d or f shells, which wasn't calculated. This hybrid's light, as it's calculated here, wasn't checked against measurement.", "Where Ru has a partly filled d or f shell, its levels are less sure, since its starting structures and spins come from semilocal functionals, and a hybrid too can misplace such a shell. That near the valence-band top, and at so high a charge, (+3/+2) and (+2/+1) may not lie in the gap at all, given the error of the correction for the cell's size. The search stops at a charge of −4, though the defect may have room for more electrons. So a level may be missing where the Fermi level is high.", "The charge +2 is stable by only 0.12 eV, which is within this method's error, so it may not be stable at all. In such a compound of Pb, HSE06's gap may be too wide as well as too narrow, and the levels' depths err with it.", "Only the nearest neighbours are listed, so longer bonds may be left out."], "on DD-RSH-CAM": ["Our DFT code then relaxed the perfect cell and eleven of the defect's structures in DD-RSH-CAM, on the same lattice. The perfect cell's atoms moved by up to 0.17 Å, which gained 0.35 eV, and the defect's structures were given the same moves beforehand. The valence-band top and the gap of 4.42 eV are DD-RSH-CAM's by our DFT code for the crystal's own cell, whose atoms were relaxed likewise, but on a k-mesh and with its symmetry kept. That widened the gap by 0.08 eV. DD-RSH-CAM's share of exact exchange falls from 100% at short range to 18% at long range, which is the inverse of the crystal's electronic permittivity, and is half way between at 0.4 Å. Where a band edge is made of d levels whose shell isn't full, DD-RSH-CAM's gap can be far too wide: by 1 to 3 eV in the monoxides from MnO to NiO (Liu et al., 2020, J. Phys.: Condens. Matter 32, 015502). In our tests it is 0.7 eV too wide in TiO₂, whose shell is empty, and in LiCoO₂, whose cobalt has no moment, it is 6.5 eV where HSE06 gives 4.2.", "At each structure's end our DFT code searched for a lower electronic state, with the net spin free. The atoms were held in that search, so it can miss a state that is lower only once they have moved. At a charge of +4 the state that counts is that search's, with opposed moments and no net spin, and lies 0.72 eV below the state with no net spin from which the search began, which is part of its gain on relaxing.", "With r²SCAN, VASP also relaxed the states that are stable or nearly so in a larger supercell, of 160 atoms whose images lie 14.4 Å apart, and corrected them likewise. That changed their energies by +0.13 eV at +4, +0.12 eV at +3, +0.05 eV at +2, +0.05 eV at +1, +0.02 eV at 0, +0.03 eV at −1, +0.02 eV at −2, −0.02 eV at −3 and −0.21 eV at −4. DD-RSH-CAM wasn't run in that cell, and its energies at those charges are given the same changes. A still larger cell might move a level by up to as much again, either way. Any other charge takes the change of the nearest one that was repeated.", "Its levels in DD-RSH-CAM aren't settled, since not every run finished soundly.", "Counting from the valence-band top, the study from r²SCAN's energies, in HSE06's gap of 3.9 eV, has (+4/+3) at 0.38 eV; (+3/+2) at 0.45 eV; (+2/+1) at 0.52 eV; (+1/0) at 1.73 eV; (0/−1) at 2.30 eV; (−1/−2) at 2.74 eV; (−2/−4) at 3.39 eV. That puts (+4/+3) 3.47 eV, (+3/+2) 3.41 eV, (+2/+1) 3.33 eV, (+1/0) 2.12 eV, (0/−1) 1.56 eV, (−1/−2) 1.11 eV and (−2/−4) 0.46 eV below HSE06's conduction-band bottom.", "These further numbers aren't settled. By DD-RSH-CAM's own states, at +4, +3, +2, +1, −1, −2, −3 and −4, (+4/+2) lies 0.05 eV above the valence-band top, (+2/+1) lies 0.37 eV above the valence-band top, (+1/−1) lies 2.11 eV above the valence-band top, (−1/−2) lies 1.51 eV below the conduction-band bottom and (−2/−4) lies 0.86 eV below the conduction-band bottom."]}, "run_times": ["HSE06 single point, with a search for lower states, in our DFT code (80 atoms): 17 s on one H100.", "HSE06 relaxation, with a search for lower states, in our DFT code (80 atoms): 17 s on one H200.", "HSE06 band edges of the host in our DFT code (40 atoms): 43 s on 16 vCPUs (AMD EPYC).", "HSE06 relaxation of the host's own cell in our DFT code (40 atoms): 519 s on 8 vCPUs (Intel Xeon).", "HSE06 band edges of the host in our DFT code (40 atoms): 272 s on 8 vCPUs (Intel Xeon).", "HSE06 relaxation, with a search for lower states, in our DFT code, 11 runs (80 atoms): 1,664 to 6,502 s each on 8 vCPUs (AMD EPYC, Intel Xeon).", "DD-RSH-CAM single point, with a search for lower states, in our DFT code (80 atoms): 790 s on 8 vCPUs (AMD EPYC).", "DD-RSH-CAM relaxation, with a search for lower states, in our DFT code, 12 runs (80 atoms): 965 to 29,432 s each on 8 vCPUs (AMD EPYC, Intel Xeon).", "DD-RSH-CAM band edges of the host in our DFT code (40 atoms): 105 s on 16 vCPUs (AMD EPYC).", "DD-RSH-CAM relaxation of the host's own cell in our DFT code (40 atoms): 431 s on 8 vCPUs (AMD EPYC).", "DD-RSH-CAM band edges of the host in our DFT code (40 atoms): 444 s on 8 vCPUs (Intel Xeon).", "DD-RSH-CAM relaxation, with a search for lower states, in our DFT code, which ended unfinished: 21,605 s on 8 vCPUs (Intel Xeon).", "HSE06 single point, with a search for lower states, in our DFT code (80 atoms): 1,433 s on 8 vCPUs (AMD EPYC).", "HSE06 single point of a reference in our DFT code, 2 runs (2 atoms): 41 to 45 s each on 8 vCPUs (AMD EPYC).", "r²SCAN single point, with a search for lower states, in our DFT code, 9 runs (80 atoms): 80 to 381 s each on 8 vCPUs (AMD EPYC, Intel Xeon).", "r²SCAN single point of a reference in our DFT code, 2 runs (2 atoms): 8 to 10 s each on 8 vCPUs (AMD EPYC).", "G₀W₀ of the host in our DFT code (40 atoms): 79 s on 16 vCPUs (AMD EPYC).", "G₀W₀ of a doped supercell in our DFT code, 2 runs (80 atoms): 93 to 95 s each on 16 vCPUs (AMD EPYC)."]}